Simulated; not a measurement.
{"formula": "Y3ZrAg2", "space_group": "P4/mmm", "property": "magnetic moments under pressure", "method": {"name": "r²SCAN, from cells of slightly less and more volume with the shape and atoms relaxed, at 0 K", "program": "dft", "known_error": "In our tests of r²SCAN on three strongly magnetic metals, the net moment's fall with pressure was within 12% of the measured one in two of them, but three times too small in YFe₂, and in 29 crystals whose d ln m/d ln V was 1 or more, another meta-GGA found no magnetic order in half, and typically differed by a factor of two in the rest."}, "notes": ["The remaining notes are on the crystal's structure and ground state.", "r²SCAN can give a metal moments that are too large, or that the real one lacks, and can choose the wrong order."], "structure": {"cell": {"a": 3.561, "c": 11.927}, "sites": [["Y", "1a", 0, 0, 0], ["Y", "2g", 0, 0, 0.3116], ["Zr", "1d", 0.5, 0.5, 0.5], ["Ag", "2h", 0.5, 0.5, 0.156]], "relaxed_in": "r²SCAN", "starting_structure": "a calculated one from the Alexandria database"}, "values": {"log_moment_slope_with_log_volume": 2.95, "hydrostatic_bulk_modulus_GPa": 65.3}, "ground_state": {"method": "r²SCAN", "program": "dft", "energy_above_hull_meV_per_atom": 61, "magnetic_order": "antiferromagnetic"}, "notes_on_the_results": {"notes": ["With 2% less and more volume (steps of 0.02 in ln V), and the shape and atoms relaxed, in the same magnetic order, the pressure changes by +1.36 and −1.25 GPa, which is a bulk modulus of 65.3 GPa. Each 1% of volume changes a by 0.33% and c by 0.34%.", "The integral of the spin density's size, which is 0.23 μB per atom, changes by −5.75% when squeezed and by +6.07% when stretched, so d ln m/d ln V is 2.95."]}, "run_times": {"this_property": ["r²SCAN relaxation in a fixed cell, 5 runs (12 atoms, 294 k-points, spin-polarised): from 31 s to 65 s (both of those: 2 steps) on 16 vCPUs (Intel Xeon), summing to 4.4 min."]}}